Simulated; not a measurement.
{"material": "amorphous Zr₄₂Hf₂₄Al₁₈Ta₁₆ oxide", "family": "amorphous high-κ oxides", "design": {"base": "Zr", "second": "Al", "second_percent": 18, "third": "Ta", "third_percent": 16, "fourth": "Hf", "fourth_percent": 24, "nitrogen": 0}, "nominal_atomic_percent": {"Al": 6.02, "Hf": 8.03, "O": 66.56, "Ta": 5.35, "Zr": 14.05}, "method": "One cell of this glass, which learned potentials quenched from the melt and DFT then relaxed. One cell's values scatter about the glass's. Springs kept the hot anions from pairing. So fast a quench leaves more disorder than a real glass has, and the composition may really crystallise or unmix. VASP then calculated the cells in r²SCAN+rVV10 at one k-point, without spin. A cell counts as relaxed if no force is over 0.15 eV/Å. A learned potential proposes how the ions follow a strain or a field, and directions in which it slides are pinned. That can leave one cell's modulus a fifth too high. The moduli are Voigt's averages, an upper bound. Neighbours are counted within 1.32 times the cation's usual distance to its three nearest anions, and their means are over the cations. The mean bond length averages each kind of bond's median. The formation energy is from the elements' crystals and molecules, whose runs had their own cutoff and k-meshes, with no correction. The electrons' responses are plain r²SCAN's. The spectrum is of independent electrons on a finer mesh, with the empty bands raised by HSE06's shift. Tauc's line is fitted where α is 30,000 to 200,000 per cm, and no gap is given where it ends well below the cells' lowest transitions. The index is at 633 nm, from ε∞ in a finite field, with that spectrum's dispersion.", "check_against_measurements": {"summary": "Against measurements on dense films and bulk glasses of oxides and oxynitrides, this method's mean error, and its root-mean-square error in a change, were: density 1% low and 5% (45 cases); Young's modulus 18% low and 21% (29 cases); index 1% high and 3% (34 cases); dielectric constant κ 3% low and 37% (76 cases); Tauc gap 13% low and 23% (31 cases, and 1 with no value). Over amorphous materials of all sorts, they were 1% high and 2% for 50 bond lengths, and 1% high and 13% for 53 coordination numbers. No formation energy or thermal conductivity was compared.", "properties": {"density": {"bar": "met", "least_change_taken_as_resolved": "12%"}, "Young's modulus": {"bar": "missed, with an error in a change of 21% (23% among films), against a bar of 11% and 64% for predicting no change", "least_change_taken_as_resolved": "26%"}, "refractive index": {"bar": "missed, with an error in a change of 4.1% among films, against a bar of 3.5% and 19% for predicting no change", "least_change_taken_as_resolved": "7%"}, "dielectric constant κ": {"bar": "missed, with an error in a change of 37% (45% among films), against a bar of 15% and 90% for predicting no change", "least_change_taken_as_resolved": "57%"}, "Tauc gap": {"bar": "missed, with an error in a change of 23%, against a bar of 9% and 39% for predicting no change", "least_change_taken_as_resolved": "26%"}, "mean bond length": {"bar": "missed, with an error in a change of 2.7% among films, against a bar of 2% and 22% for predicting no change", "least_change_taken_as_resolved": "4%"}, "mean coordination number": {"bar": "missed, with an error in a change of 13% (15% among films), against a bar of 10% and 69% for predicting no change", "least_change_taken_as_resolved": "17%"}}}, "known_limit": "In the comparison with measurements, five of nine films with much La or Zr had a calculated κ of 1.6 to 1.8 times the measured one, though two of LaLuO₃ had a third too little. So a rise in κ that comes from adding either may not be real.", "atoms_in_the_cell": {"Al": 7, "Hf": 8, "O": 67, "Ta": 5, "Zr": 14}, "density_g_per_cm3": 6.418, "youngs_modulus_gpa": 135.667, "mean_coordination": 5.971, "mean_bond_length_angstrom": 2.043, "formation_energy_ev_per_atom": -3.489, "static_dielectric_constant": 17.597, "refractive_index": 2.058, "tauc_gap_ev": 5.2, "bulk_modulus_gpa": 118.709, "shear_modulus_gpa": 51.8, "electronic_dielectric_constant": 4.101, "hse06_gap_between_levels_at_gamma_ev": 5.132, "failures": [], "structure_from_the_learned_potential": {"cubic_cell_side_angstrom": 10.817, "positions_angstrom": {"Al": [[2.711, 7.126, 5.867], [0.627, 10.811, 8.55], [1.618, 4.786, 3.994], [0.03, 6.516, 6.957], [9.534, 9.459, 10.07], [3.596, 0.508, 7.36], [6.029, 5.541, 0.007]], "Hf": [[1.076, 1.109, 4.962], [0.629, 3.482, 9.557], [4.263, 0.949, 1.158], [9.498, 3.979, 6.31], [2.265, 3.994, 6.748], [5.38, 8.296, 6.528], [8.727, 6.089, 0.295], [8.054, 7.094, 8.091]], "O": [[10.777, 5.393, 5.469], [2.091, 5.597, 10.811], [9.386, 5.533, 7.595], [10.367, 6.545, 1.459], [3.48, 7.732, 10.009], [9.754, 4.483, 10.147], [0.286, 0.178, 6.724], [3.167, 2.282, 7.411], [4.871, 1.211, 8.592], [9.512, 7.701, 4.24], [0.473, 3.414, 7.426], [3.516, 0.232, 2.987], [1.878, 3.073, 4.889], [2.373, 0.299, 0.624], [1.48, 3.016, 0.604], [7.356, 4.397, 0.548], [1.016, 6.616, 3.567], [0.43, 1.495, 9.58], [9.873, 10.546, 0.651], [6.195, 3.518, 8.407], [4.809, 10.022, 7.283], [6.76, 8.685, 8.131], [7.377, 2.84, 2.803], [2.614, 5.069, 2.527], [0.47, 1.477, 3.059], [4.57, 8.626, 2.238], [1.128, 7.782, 6.166], [7.262, 0.597, 7.292], [6.711, 7.107, 0.496], [4.877, 3.133, 5.524], [7.506, 9.261, 2.466], [6.63, 8.779, 5.071], [5.992, 0.588, 4.415], [5.9, 5.34, 4.497], [2.663, 5.455, 5.325], [1.431, 5.83, 7.855], [8.251, 5.978, 2.365], [9.021, 2.542, 7.945], [4.592, 4.97, 9.981], [4.274, 2.523, 10.685], [9.862, 2.061, 5.378], [9.496, 10.564, 8.557], [7.595, 9.88, 10.485], [0.085, 4.266, 3.077], [0.583, 9.38, 9.703], [4.176, 4.704, 7.456], [6.432, 6.45, 6.9], [7.38, 5.67, 9.39], [3.742, 7.268, 7.297], [2.411, 10.582, 8.463], [9.508, 2.263, 1.203], [2.547, 3.898, 9.065], [2.014, 8.579, 1.526], [3.707, 8.258, 4.942], [7.494, 3.82, 6.285], [3.032, 0.649, 5.561], [9.655, 7.929, 7.066], [8.855, 10.332, 5.473], [6.088, 0.353, 1.595], [1.085, 9.942, 4.279], [4.125, 2.61, 2.446], [4.757, 10.113, 10.49], [5.156, 5.111, 1.571], [9.102, 7.705, 9.871], [7.35, 1.638, 10.153], [8.606, 0.679, 3.165], [8.773, 4.491, 4.281]], "Ta": [[7.386, 10.206, 4.101], [5.877, 4.647, 6.22], [4.397, 3.057, 8.8], [9.891, 5.975, 3.505], [9.047, 0.829, 7.038]], "Zr": [[10.476, 8.96, 5.412], [6.3, 10.581, 8.902], [0.539, 1.23, 1.012], [2.601, 9.451, 10.243], [8.066, 0.703, 1.091], [2.977, 9.202, 3.301], [3.387, 4.142, 0.95], [7.9, 3.439, 9.519], [9.389, 2.657, 3.252], [6.739, 4.661, 2.789], [6.079, 8.935, 1.056], [4.352, 1.709, 4.303], [1.524, 6.661, 1.587], [3.154, 6.101, 8.943]]}}, "structure_relaxed_by_dft": {"cubic_cell_side_angstrom": 10.801, "positions_angstrom": {"Al": [[2.716, 7.121, 5.976], [0.614, 0.049, 8.563], [1.681, 4.85, 3.946], [0.019, 6.524, 6.94], [9.468, 9.472, 10.055], [3.586, 0.482, 7.346], [6.028, 5.5, 0.02]], "Hf": [[1.072, 1.127, 4.956], [0.7, 3.57, 9.637], [4.219, 0.913, 1.143], [9.524, 3.996, 6.271], [2.279, 3.973, 6.715], [5.367, 8.261, 6.508], [8.739, 6.099, 0.289], [8.035, 7.082, 8.074]], "O": [[10.779, 5.443, 5.433], [1.828, 5.334, 10.702], [9.374, 5.533, 7.572], [10.418, 6.54, 1.406], [3.061, 7.496, 10.378], [9.752, 4.503, 10.126], [0.285, 0.226, 6.736], [3.209, 2.262, 7.357], [4.863, 1.172, 8.592], [9.535, 7.707, 4.219], [0.488, 3.444, 7.428], [3.506, 0.187, 2.973], [1.937, 3.068, 4.843], [2.355, 0.28, 0.589], [1.557, 2.924, 0.642], [7.39, 4.409, 0.553], [1.09, 6.656, 3.463], [0.437, 1.549, 9.588], [9.807, 10.536, 0.667], [6.202, 3.527, 8.343], [4.805, 9.992, 7.264], [6.74, 8.654, 8.118], [7.39, 2.846, 2.757], [2.663, 5.132, 2.462], [0.468, 1.455, 3.053], [4.535, 8.545, 2.272], [1.132, 7.795, 6.182], [7.248, 0.586, 7.285], [6.671, 7.086, 0.478], [4.91, 3.119, 5.477], [7.487, 9.238, 2.464], [6.644, 8.778, 5.092], [5.977, 0.592, 4.395], [5.9, 5.363, 4.489], [2.675, 5.482, 5.33], [1.43, 5.828, 7.819], [8.282, 6.032, 2.337], [9.012, 2.566, 7.9], [4.566, 4.954, 9.996], [4.291, 2.482, 10.648], [9.874, 2.082, 5.353], [9.477, 10.584, 8.551], [7.563, 9.88, 10.461], [0.15, 4.279, 3.081], [0.543, 9.411, 9.714], [4.183, 4.701, 7.423], [6.42, 6.435, 6.887], [7.377, 5.649, 9.372], [3.713, 7.307, 7.452], [2.394, 10.553, 8.456], [9.526, 2.279, 1.191], [2.587, 3.865, 8.977], [1.923, 8.677, 1.608], [3.73, 8.209, 5.022], [7.525, 3.821, 6.226], [3.026, 0.612, 5.553], [9.627, 7.934, 7.056], [8.858, 10.343, 5.457], [6.044, 0.325, 1.557], [1.081, 9.946, 4.313], [4.061, 2.57, 2.414], [4.689, 9.97, 10.468], [5.185, 5.036, 1.584], [9.067, 7.715, 9.846], [7.351, 1.694, 10.154], [8.573, 0.699, 3.158], [8.794, 4.515, 4.222]], "Ta": [[7.383, 10.201, 4.092], [5.885, 4.625, 6.203], [4.422, 3.029, 8.766], [9.944, 6.01, 3.442], [9.034, 0.853, 7.017]], "Zr": [[10.465, 8.967, 5.42], [6.278, 10.535, 8.868], [0.517, 1.192, 1.007], [2.551, 9.42, 10.256], [8.022, 0.739, 1.084], [2.937, 9.145, 3.348], [3.402, 4.062, 0.974], [7.929, 3.469, 9.477], [9.406, 2.671, 3.229], [6.786, 4.686, 2.799], [6.041, 8.894, 1.086], [4.313, 1.688, 4.293], [1.609, 6.692, 1.43], [3.081, 6.036, 8.983]]}}, "run_times": ["melt and quench on the learned potential PET-MAD-S 1.6 (with VASP's single points, to correct its pressure), 6 runs (96 to 102 atoms): 5,895 to 7,070 s each on 4 vCPUs (AMD EPYC).", "r²SCAN+rVV10 relaxation in VASP, 6 runs (96 to 102 atoms): 231 to 1,162 s each on 16 vCPUs (AMD EPYC, Intel Xeon).", "r²SCAN response to a field in VASP, 4 runs (96 to 102 atoms): 1,401 to 2,104 s each on 16 vCPUs (AMD EPYC, Intel Xeon).", "r²SCAN+rVV10 force constants in VASP, 4 runs (96 to 102 atoms): 297 to 579 s each on 16 vCPUs (AMD EPYC, Intel Xeon).", "r²SCAN+rVV10 elastic constants in VASP, 5 runs (96 to 102 atoms): 488 to 1,170 s each on 16 vCPUs (AMD EPYC, Intel Xeon).", "HSE06 levels in VASP, 4 runs (96 to 102 atoms): 140 to 292 s each on 16 vCPUs (AMD EPYC, Intel Xeon).", "r²SCAN optical spectrum in VASP, 4 runs (96 to 102 atoms): 431 to 853 s each on 16 vCPUs (AMD EPYC, Intel Xeon).", "r²SCAN+rVV10 elastic constants in VASP, with no result: 878 s on 16 vCPUs (Intel Xeon)."]}